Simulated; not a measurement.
{"formula": "C28H24N8O10Zn", "space_group": "P-1", "property": "relaxed structure and formation energy", "method": {"name": "r²SCAN+rVV10", "program": "dft", "known_error": "On molecular and organic crystals with hydrogen in our tests, none with a Hubbard U, it put 14 formation energies 0.1 eV per atom below their measured enthalpies, and made volumes 5% too small, on average. Its competing phases and elements may have used any of our builds. Put on one zero, their energies agreed within 0.13 meV per atom in nine of ten, but about one magnetic run in fifty ended in another state."}, "notes": ["The hull is built from a list of measured and predicted phases of these elements, in the same method. Most of those were relaxed by a learned potential and then loosely by DFT, which in a few left the potential's cell as it was.", "The formation energy leaves out zero-point energy, which matters with so much hydrogen, and in our tests those of compounds rich in N–H bonds lay 0.06 to 0.19 eV per atom below their measured enthalpies.", "The cohesive energy is relative to free atoms, and not to free molecules.", "An organic compound can lie far above the hull and still keep, since its bonds change only over high barriers.", "The groups are judged by their atoms' distances, and leave out bonds to metals.", "A label such as C1 counts that element's sites, in the structure's order.", "The formation energy is relative to hcp Zn, graphite, O₂ molecules, N₂ molecules and H₂ molecules.", "Our list of phases has no other structure of this formula, so none was compared.", "In a crystal of molecules, the gap in r²SCAN+rVV10 was typically 35 to 45% narrower than by G₀W₀ in our tests."], "structure": {"cell": {"a": 8.053, "b": 9.716, "c": 10.215, "alpha": 63.43, "beta": 65.44, "gamma": 83.8}, "sites": [["Zn", "1a", 0, 0, 0], ["C", "2i", 0.0244, 0.3099, 0.4852], ["C", "2i", 0.0381, 0.5476, 0.5225], ["C", "2i", 0.056, 0.7771, 0.5528], ["C", "2i", 0.1004, 0.6468, 0.0173], ["C", "2i", 0.1755, 0.4972, 0.5777], ["C", "2i", 0.1999, 0.7296, 0.6015], ["C", "2i", 0.222, 0.5501, 0.0663], ["C", "2i", 0.2245, 0.7557, 0.102], ["C", "2i", 0.2319, 0.0855, 0.1595], ["C", "2i", 0.2568, 0.5813, 0.6198], ["C", "2i", 0.2601, 0.8728, 0.1386], ["C", "2i", 0.2749, 0.8497, 0.6236], ["C", "2i", 0.3677, 0.0153, 0.2074], ["C", "2i", 0.3927, 0.4953, 0.6877], ["O", "2i", 0.1995, 0.9694, 0.6092], ["O", "2i", 0.2424, 0.0883, 0.7831], ["O", "2i", 0.3945, 0.3538, 0.7256], ["O", "2i", 0.4202, 0.8285, 0.6539], ["O", "2i", 0.4996, 0.5655, 0.7063], ["N", "2i", 0.1027, 0.7747, 0.04], ["N", "2i", 0.1659, -0.0038, 0.1165], ["N", "2i", 0.3003, 0.6211, 0.1194], ["N", "2i", 0.3839, 0.8808, 0.1924], ["H", "2i", 0.0141, 0.6327, 0.9661], ["H", "2i", 0.0081, 0.888, 0.5423], ["H", "2i", 0.1344, 0.2633, 0.5219], ["H", "2i", 0.1756, 0.1917, 0.1574], ["H", "2i", 0.2245, 0.3865, 0.5894], ["H", "2i", 0.2417, 0.0627, 0.7001], ["H", "2i", 0.2615, 0.4406, 0.0666], ["H", "2i", 0.2824, 0.1967, 0.7402], ["H", "2i", 0.384, 0.569, 0.1785], ["H", "2i", 0.4521, 0.0481, 0.2496], ["H", "2i", 0.4699, 0.7971, 0.2206], ["H", "2i", 0.461, 0.7179, 0.6732]], "relaxed_in": "r²SCAN+rVV10", "before_relaxation": {"source": "a measured one from the Crystallography Open Database", "space_group": "P-1", "cell": {"a": 8.213, "b": 9.81, "c": 10.498, "alpha": 63.72, "beta": 68, "gamma": 83.85}, "sites": [["Zn", "1a", 0, 0, 0], ["C", "2i", 0.0142, 0.311, 0.4886], ["C", "2i", 0.04, 0.5464, 0.5224], ["C", "2i", 0.0668, 0.7719, 0.5509], ["C", "2i", 0.0985, 0.6497, 0.0235], ["C", "2i", 0.1742, 0.4918, 0.579], ["C", "2i", 0.2037, 0.7197, 0.6041], ["C", "2i", 0.2149, 0.5538, 0.0759], ["C", "2i", 0.2227, 0.7594, 0.1042], ["C", "2i", 0.2403, 0.0901, 0.152], ["C", "2i", 0.2565, 0.5726, 0.622], ["C", "2i", 0.2614, 0.8778, 0.1372], ["C", "2i", 0.2779, 0.835, 0.6322], ["C", "2i", 0.3671, 0.0175, 0.205], ["C", "2i", 0.3917, 0.4835, 0.6897], ["O", "2i", 0.2063, 0.9532, 0.6186], ["O", "2i", 0.2174, 0.0899, 0.7874], ["O", "2i", 0.4025, 0.3488, 0.7137], ["O", "2i", 0.4163, 0.81, 0.667], ["O", "2i", 0.4901, 0.5489, 0.7164], ["N", "2i", 0.1044, 0.7788, 0.0414], ["N", "2i", 0.1732, 0.0025, 0.1091], ["N", "2i", 0.2933, 0.6248, 0.1265], ["N", "2i", 0.3794, 0.8831, 0.1946], ["H", "2i", 0.0263, 0.6307, 0.9821], ["H", "2i", 0.028, 0.8673, 0.5415], ["H", "2i", 0.1059, 0.2712, 0.5229], ["H", "2i", 0.2041, 0.1853, 0.1456], ["H", "2i", 0.2113, 0.396, 0.5887], ["H", "2i", 0.232, 0.0622, 0.7218], ["H", "2i", 0.2368, 0.4584, 0.0771], ["H", "2i", 0.2633, 0.1723, 0.7523], ["H", "2i", 0.3659, 0.5821, 0.1742], ["H", "2i", 0.4329, 0.0524, 0.2414], ["H", "2i", 0.4538, 0.811, 0.2211], ["H", "2i", 0.462, 0.717, 0.673]]}}, "values": {"formation_energy_eV_per_atom": -0.356, "energy_above_hull_meV_per_atom": 178, "cohesive_energy_eV_per_atom": 5.15, "band_gap_eV": 2.25, "gap_is_direct": false, "least_direct_gap_eV": 2.28, "density_g_per_cm3": 1.79, "volume_Å3_per_atom": 9.12, "magnetic_order": "none", "covalent_groups_of_non_metals_per_formula_unit": {"C16H8O8": 1, "C6H6N4": 2, "H2O": 2}, "dimensions_of_bonding": 0, "is_polar": false, "nearest_neighbours_Å": {"O–H": 0.97, "N–H": 1.03, "C–H": 1.08, "C–O": 1.23, "C–N": 1.33, "C–C": 1.37, "Zn–N": 2.12}, "neighbours": {"Zn": "4 N (2 at 2.12 and 2 at 2.18 Å) and 2 O at 2.13 Å [ZnN₄O₂ octahedron, angles 80 to 100°]", "C1, C3 and C5": "1 H at 1.08 Å and 2 C at 1.38 to 1.40 Å (C–C–C 120 to 124°)", "C2, C6 and C10": "3 C at 1.39 to 1.51 Å", "C4, C7, C9 and C13": "1 H at 1.08 Å, 1 N at 1.36 to 1.37 Å and 1 C at 1.37 Å (N–C–C 106 to 110°)", "C8 and C11": "2 N at 1.33 to 1.35 Å and 1 C at 1.43 Å", "C12 and C14": "2 O at 1.23 to 1.30 Å (120 to 122° apart) and 1 C at 1.51 Å", "O1 and O3": "1 C at 1.23 to 1.25 Å", "O2": "2 H at 0.97 and 0.99 Å (112° apart) and 1 Zn at 2.13 Å", "O4": "1 H at 1.04 Å and 1 C at 1.30 Å", "O5": "1 C at 1.27 Å and 1 H at 1.39 Å", "N1 and N2": "2 C at 1.33 to 1.37 Å (106° apart) and 1 Zn at 2.12 to 2.18 Å", "N3 and N4": "1 H at 1.03 Å and 2 C at 1.35 to 1.37 Å (C–N–C 107 to 108°)", "H1, H2, H3, H4, H5, H7 and H10": "1 C at 1.08 Å", "H6": "1 O at 0.99 Å, facing 1 O at 1.70 Å (O–H···O 162°)", "H8": "1 O at 0.97 Å, facing 1 O at 1.77 Å (O–H···O 155°)", "H9 and H11": "1 N at 1.03 Å, facing 1 O at 1.75 to 1.80 Å (N–H···O 166 to 177°)", "H12": "2 O at 1.04 and 1.39 Å (175° apart)"}, "lowest_mixture_of_other_formulas": [{"formula": "NH4CH2O2N", "space_group": "Ibam", "share_of_atoms": 0.62, "formation_energy_eV_per_atom": -0.731, "structure_is_from": "the Materials Project"}, {"formula": "C", "share_of_atoms": 0.331}, {"formula": "ZnCO3", "space_group": "R-3c", "share_of_atoms": 0.035, "formation_energy_eV_per_atom": -1.623, "structure_is_from": "the Materials Project"}, {"formula": "ZnO", "space_group": "P6_3mc", "share_of_atoms": 0.014, "formation_energy_eV_per_atom": -1.665, "structure_is_from": "the Materials Project"}], "energy_above_that_mixture_meV_per_atom": 178}, "measured": ["Measured at an unlisted temperature: a = 8.213 Å, b = 9.810 Å, c = 10.498 Å, α = 63.72°, β = 68.00° and γ = 83.85° (Kang et al., Acta Crystallographica E, 2009; COD 2221404). The relaxed volume is 7.7% smaller. In the measured cell, the relaxed fractional coordinates put every atom but H within 0.20 Å of its measured place, and every H within 0.28 Å. A measured place of H is often rough, above all where it was found with X-rays, which hardly see H and put it too near the atom that it is bonded to."], "notes_on_the_results": {"notes": ["DFT reaches this structure both by itself and after a learned potential has taken the relaxation's first steps. No distortion of lower symmetry was looked for, except any that an order of spins or orbitals brings, so the crystal may be unstable against one.", "Its volume ends 8% smaller than in the measured structure from which it began. The calculation leaves out thermal and zero-point expansion.", "The strongest bonds, judged by their lengths, form separate ZnC₁₂O₂N₈H₁₆ and C₁₆H₈O₈ groups, and the shortest contact between those is O–H at 1.70 Å. Between atoms other than H it is O–O at 2.65 Å.", "No moments survive from a start with parallel spins.", "The band gap is indirect, from the zone-boundary point k = (0.5, 0, 0.5) to the zone-boundary point k = (0.5, 0, 0). The least direct gap lies at a point near k = (0.3, 0.05, 0.3). Here k is in the reciprocal axes of the conventional cell."]}, "run_times": {"relaxation_and_ground_state": ["The learned potential PET-MAD, first guess at the structure, which DFT may not use (71 atoms): 38 s on 4 vCPUs (Intel Xeon).", "r²SCAN+rVV10 single point, 2 runs (71 atoms, spin-polarised): 11 s (12 k-points) and 30 s (18 k-points) on 16 vCPUs.", "r²SCAN+rVV10 relaxation, 5 runs (71 atoms): from 22 s (12 k-points, 6 steps) to 74 s (80 k-points, 2 steps) on 16 vCPUs, summing to 3.4 min.", "r²SCAN+rVV10 single point with band energies, 3 runs (71 atoms, 18 k-points): from 29 s (bands at 15 k-points) to 45 s (bands at 51 k-points) on 16 vCPUs (Intel Xeon), summing to 1.8 min.", "Together these used 97 vCPU-minutes."]}}